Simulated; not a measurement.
{"formula": "Y2Pt2Al3", "space_group": "C2/m", "property": "electric field gradients and quadrupole couplings", "method": {"name": "r²SCAN", "program": "dft", "known_error": "These runs use the DFT code's usual PAW data, as the ground state did."}, "notes": ["The gradients are for atoms at rest. Vzz is the tensor's principal value of largest size. A coupling is the size of eQVzz/h, for the isotope's tabulated quadrupole moment Q (Stone, IAEA, INDC(NDS)-0833, 2021). A site's number counts its element's sites in the structure's order.", "Spin–orbit coupling is left out, which can move the gradients at and beside Pt. In our tests it moved some heavy elements' by next to nothing, and Bi's in Bi₂Se₃ by over half.", "We haven't compared a gradient at Pt with measurement, so the known error doesn't cover it.", "The gradients are those of the magnetic state, whose order, uneven filling of the orbitals or slight distortion can give a site a gradient or an asymmetry that the structure's symmetry forbids. Where it makes a site's atoms differ, the largest is given. An NQR line leaves out the hyperfine field of that order, which would split it."], "caution": "Some of these results are doubtful; see the notes after them.", "values": {"sites": {"Y": {"Vzz_1e21_V_per_m2": -7.35, "asymmetry": 0.4}, "Pt": {"Vzz_1e21_V_per_m2": 6.41, "asymmetry": 0.41, "Vzz_axis": "at 36° to its shortest bond (to Al)"}, "Al1": {"Vzz_1e21_V_per_m2": 3.09, "asymmetry": 0.93, "isotope": "27Al", "quadrupole_coupling_size_MHz": 10.9, "highest_NQR_line_MHz": 2.92}, "Al2": {"Vzz_1e21_V_per_m2": 2.24, "asymmetry": 0.46, "isotope": "27Al", "quadrupole_coupling_size_MHz": 7.93, "highest_NQR_line_MHz": 2.29}}}, "structure": {"cell": {"a": 10.407, "b": 4.182, "c": 6.962, "beta": 115.93}, "sites": [["Y", "4i", 0.3564, 0, 0.2228], ["Pt", "4i", 0.3603, 0, 0.7865], ["Al", "2a", 0, 0, 0], ["Al", "4i", 0.1355, 0, 0.4383]], "relaxed_in": "r²SCAN", "starting_structure": "a calculated one from the Alexandria database"}, "ground_state": {"method": "r²SCAN", "program": "dft", "energy_above_hull_meV_per_atom": 67, "magnetic_order": "ferromagnetic", "kind_of_order_is_decided_in_this_method": false}, "notes_on_the_results": {"notes": ["By Löwdin's projections in the DFT code, Pt's d orbitals hold 8.99 electrons, and dxy + dx²−y² − (dxz + dyz)/2 − dz² is +0.04, with z along the axis of Vzz. These counts move charge from anions to cations, so they compare only between sites with like neighbours, and to about 0.03 electron. A positive imbalance makes Vzz more positive, but uneven p orbitals, which aren't counted, often outweigh it.", "The gradient at Pt is what is left of large parts that cancel.", "At Y, Al1 and Al2, a coarser mesh of k-points may change the gradient by up to a quarter, or by 0.04 × 10²¹ V/m² where it is small.", "Where the asymmetry is near 1, Vzz's sign and axis say little.", "The remaining notes are on the crystal's structure and ground state.", "The magnetic order is undecided, since the lowest states are too close to rank with confidence. DFT often gives a metal weak moments that the real one lacks, so this one's may not be real."]}, "run_times": {"this_property": ["r²SCAN single point with electric field gradients (7 atoms, 2,916 k-points, spin-polarised): 2.6 min on 16 vCPUs (Intel Xeon).", "r²SCAN single point with electric field gradients on a coarser k-mesh as a check (7 atoms, 1,323 k-points, spin-polarised): 2.4 min on 16 vCPUs (Intel Xeon).", "r²SCAN single point (7 atoms, 672 k-points, spin-polarised): 32 s on 16 vCPUs (AMD EPYC).", "Together these used 88 vCPU-minutes."]}}